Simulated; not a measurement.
{"formula": "Mg3Sn2", "space_group": "R-3c", "property": "Bader charges", "method": {"name": "r²SCAN, with Bader's analysis of the density", "program": "our DFT code", "known_error": "In our tests on over 100 crystals, our DFT code's and VASP's mean charges of an element differed by 0.01 e in the median, and by about 0.3 e at most, in perchlorates, where our DFT code's match a calculation with all the electrons."}, "notes": ["A Bader charge is not an oxidation state: in a salt it's usually smaller, and in an alloy it also counts how the atoms share the space.", "Our own script averages the atoms' charges, and gives any maximum of the density on a bond between two like atoms of a non-metal or metalloid to those atoms.", "Electrons between the atoms, as in an electride, count as an atom's unless the density has a maximum there.", "The values leave out spin–orbit coupling.", "The remaining notes are on the crystal's structure and ground state.", "r²SCAN puts grey tin, the reference for Sn, about 0.1 eV per atom too far below white tin, the metal (against the real difference in Mehl et al., arXiv:2010.07168). So a metal's formation energy can be about 0.1 eV too high for each Sn atom, as our fit to measured intermetallics also finds, with a wide scatter. That changes its energy above the hull only where elemental Sn is a competing phase."], "values": {"mean_charges_e": {"Mg": 1.5, "Sn": -2.24}, "mean_basin_volumes_Å3": {"Mg": 8.4, "Sn": 50.2}}, "structure": {"cell": {"a": 7.992, "c": 13.614}, "sites": [["Mg", "18e", 0.2828, 0, 0.25], ["Sn", "12c", 0, 0, 0.1088]], "relaxed_in": "r²SCAN", "starting_structure": "a calculated one from the Alexandria database"}, "ground_state": {"method": "r²SCAN", "program": "our DFT code", "energy_above_hull_meV_per_atom": 86, "magnetic_order": "none"}, "run_times": {"this_property": ["Our DFT code, r²SCAN single point with Bader charges (10 atoms, 400 k-points): 21 s on 4 vCPUs (AMD EPYC)."]}}